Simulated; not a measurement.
{"formula": "SrAu2InGa", "space_group": "I-4m2", "property": "Bader charges", "method": {"name": "r²SCAN, with Bader's analysis of the density", "program": "our DFT code", "known_error": "In our tests on over 100 crystals, our DFT code's and VASP's mean charges of an element differed by 0.01 e in the median, and by about 0.3 e at most, in perchlorates, where our DFT code's match a calculation with all the electrons."}, "notes": ["A Bader charge is not an oxidation state: in a salt it's usually smaller, and in an alloy it also counts how the atoms share the space.", "Our own script averages the atoms' charges, and gives any maximum of the density on a bond between two like atoms of a non-metal or metalloid to those atoms.", "Electrons between the atoms, as in an electride, count as an atom's unless the density has a maximum there.", "The values leave out spin–orbit coupling."], "structure": {"cell": {"a": 4.427, "c": 11.899}, "sites": [["Sr", "2a", 0, 0, 0], ["Au", "4e", 0, 0, 0.3839], ["In", "2c", 0, 0.5, 0.25], ["Ga", "2d", 0, 0.5, 0.75]], "relaxed_in": "r²SCAN", "starting_structure": "a calculated one from the Alexandria database"}, "values": {"mean_charges_e": {"Sr": 1.46, "Au": -1.09, "In": 0.46, "Ga": 0.26}, "mean_basin_volumes_Å3": {"Sr": 19.7, "Au": 28.6, "In": 21.0, "Ga": 18.7}}, "ground_state": {"method": "r²SCAN", "program": "our DFT code", "energy_above_hull_meV_per_atom": 46, "magnetic_order": "none"}, "run_times": {"this_property": ["Our DFT code, r²SCAN single point with Bader charges (5 atoms, 864 k-points): 18 s on 4 vCPUs (AMD EPYC)."]}}